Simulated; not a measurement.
{"formula": "ZrAu3Zn", "space_group": "C2/m", "property": "Bader charges", "method": {"name": "r²SCAN, with Bader's analysis of the density", "program": "our DFT code", "known_error": "In our tests on over 100 crystals, our DFT code's and VASP's mean charges of an element differed by 0.01 e in the median, and by about 0.3 e at most, in perchlorates, where our DFT code's match a calculation with all the electrons."}, "notes": ["Sites are numbered by element in the order of the structure's list, and are given only where an element's atoms differ by 0.05 e or more.", "A Bader charge is not an oxidation state: in a salt it's usually smaller, and in an alloy it also counts how the atoms share the space.", "Our own script averages the atoms' charges, and gives any maximum of the density on a bond between two like atoms of a non-metal or metalloid to those atoms.", "Electrons between the atoms, as in an electride, count as an atom's unless the density has a maximum there.", "The values leave out spin–orbit coupling."], "structure": {"cell": {"a": 14.506, "b": 4.921, "c": 4.959, "beta": 92.46}, "sites": [["Zr", "4i", 0.1503, 0, 0.2718], ["Au", "4i", 0.051, 0, 0.7573], ["Au", "4i", 0.2496, 0, 0.7864], ["Au", "4i", 0.4483, 0, 0.7488], ["Zn", "4i", 0.3579, 0, 0.2597]], "relaxed_in": "r²SCAN", "starting_structure": "a calculated one from the Alexandria database"}, "values": {"mean_charges_e": {"Zr": 1.81, "Au": -0.77, "Zn": 0.49}, "charges_of_unlike_sites_e": {"Au1": -0.68, "Au2": -1.04, "Au3": -0.58}, "mean_basin_volumes_Å3": {"Zr": 13.1, "Au": 20.9, "Zn": 12.7}}, "ground_state": {"method": "r²SCAN", "program": "our DFT code", "energy_above_hull_meV_per_atom": 13, "magnetic_order": "none"}, "notes_on_the_results": {"notes": ["The remaining notes are on the crystal's structure and ground state.", "The crystal's relaxation began in space group P-1 with 10 atoms in the primitive cell, and ended within 0.03 Å of the higher symmetry of space group C2/m."]}, "run_times": {"this_property": ["Our DFT code, r²SCAN single point with Bader charges (10 atoms, 490 k-points): 36 s on 16 vCPUs (Intel Xeon)."]}}